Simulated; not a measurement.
{"formula": "ScTi5Pd6", "space_group": "Immm", "property": "magnetic ground state among collinear orders", "method": {"name": "r²SCAN", "program": "dft", "known_error": "On metals with no moment on V to Ni or in an f shell in our tests, it told rightly whether a magnet has a net moment or is an antiferromagnet in 4 of 7, gave moments to 7 of 18 that have no magnetic order, and made weak magnets' moments several times too large. Its competing phases and elements may have used any of our builds. Put on one zero, their energies agreed within 0.13 meV per atom in nine of ten, but about one magnetic run in fifty ended in another state."}, "notes": ["The moments are spins alone, and a site's is that within a sphere whose radius is about 0.4 of its atom's shortest bond.", "A label such as Ti1 counts that element's sites, in the structure's order.", "r²SCAN can give a metal moments that are too large, or that the real one lacks, and can choose the wrong order."], "caution": "Some of these results are doubtful; see the notes after them.", "structure": {"cell": {"a": 4.109, "b": 7.562, "c": 12.259}, "sites": [["Sc", "2a", 0, 0, 0], ["Ti", "2d", 0.5, 0, 0.5], ["Ti", "4i", 0, 0, 0.3403], ["Ti", "4j", 0.5, 0, 0.1832], ["Pd", "4h", 0, 0.2579, 0.5], ["Pd", "8l", 0, 0.2433, 0.1678]], "relaxed_in": "r²SCAN", "starting_structure": "a calculated one from the Alexandria database"}, "values": {"magnetic_order": "antiferromagnetic", "kind_of_order_is_decided_in_this_method": false, "net_moment_μB_per_formula_unit": 0.0, "site_moments_μB": {"Sc": [0.04, -0.04], "Ti1": [0.66, -0.66], "Ti2": [0.77, -0.77], "Ti3": [0.63, -0.63]}, "list_of_orders": [{"order": "the ground state's order (spins opposed in none of the Ti2–Ti3 pairs at 2.82 Å, none of the Ti1–Ti2 pairs at 2.84 Å and all of the Ti2–Ti3 pairs at 3.79 Å)", "energy_meV_per_magnetic_atom": -5.3}, {"order": "spins opposed in none of the Ti2–Ti3 pairs at 2.82 Å, none of the Ti1–Ti2 pairs at 2.84 Å and half of the Ti2–Ti3 pairs at 3.79 Å", "energy_meV_per_magnetic_atom": -2.7}, {"order": "spins opposed in none of the Ti2–Ti3 pairs at 2.82 Å, half of the Ti1–Ti2 pairs at 2.84 Å and all of the Ti2–Ti3 pairs at 3.79 Å", "energy_meV_per_magnetic_atom": -1.1}, {"order": "parallel spins", "energy_meV_per_magnetic_atom": 0}]}, "ground_state": {"method": "r²SCAN", "program": "dft", "energy_above_hull_meV_per_atom": 46}, "notes_on_the_results": {"notes": ["By their coarse meshes of k-points, the list's energies can be several meV off.", "The magnetic order is undecided, since the lowest states are too close to rank with confidence. One of them has a net moment of 1.1 μB per formula unit, and the values are for another. Spins are parallel out to 2.84 Å, and opposed in all of the Ti2–Ti3 pairs at 3.79 Å and in none of the Ti1–Ti3 pairs at 3.88 Å. The spins form alternating (010) layers, 3.8 Å apart.", "This is the lowest state found from 28 collinear starts. The list's distances and energies, per Ti, are from rougher runs with fewer k-points, on the structure relaxed from parallel spins. With the full k-points, and relaxed only where that promised a gain, this state lies 4.6 meV per Ti below parallel spins. Relaxing this order promised next to no gain, so its structure is the one to which the parallel start relaxed. The list leaves out further states, from +7.8 up."]}}